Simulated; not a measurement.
{"formula": "ScCo6Ge6", "space_group": "P-62m", "property": "orbital make-up of the electronic states", "method": {"name": "r²SCAN, with Löwdin's projections of the states", "program": "our DFT code", "known_error": "In our tests on 61 crystals, our DFT code and VASP agreed within 0.05 eV on a centre and 1 point on a share nine times in ten, but another choice of orbitals often changes a share by 10 to 60% of itself, and typically moves a centre by 0.1 eV, or by 0.3 for an early metal's d and 0.7 for a metal's p."}, "notes": ["Our DFT code projects the states on free atoms' orbitals, made orthogonal by Löwdin's method, and our own script averages over energy, so counts and shares are approximate.", "A shell's centre is the mean energy of the middle 80% of its filled states, over all its element's atoms, and its marks are the means around their 10% and 90% points. Its count includes its share of the bonds, so a formally empty shell has one too.", "Energies are from the Fermi level, and states are counted down to −12 eV, or −17 for Sc 3d, Ge 4s and Ge 4p. A shell may have gaps between its marks, so its centre is a mean and needn't be a level. Weight in a distant band can pull a mark far out, and the centre too.", "Densities of states are of both spins, and are converged to about 5%, except beside narrow peaks and in dips. Those at the Fermi level are averaged over about 0.1 eV, so beside a steep edge they take in its tail.", "The rest of the states lies in shells that aren't named, such as most elements' outer s, or in no orbital, as between the atoms. Most metals' empty p shells aren't projected on, so their neighbours' counts and shares take in part of that weight.", "The d shell of Sc is wide enough to take in part of the neighbours' states, so its weight in the filled states and at the Fermi level can be too high.", "The remaining notes are on the crystal's structure and ground state.", "r²SCAN puts the magnetic metals Cr, Fe and Co too low in energy beside many of their compounds, so one that has been made can seem unstable, most of all where that element is among its competing phases."], "caution": "The crystal's structure or ground state is in some doubt; see the notes after the results.", "structure": {"cell": {"a": 5.004, "c": 7.693}, "sites": [["Sc", "1a", 0, 0, 0], ["Co", "6i", 0.4746, 0, 0.2495], ["Ge", "2c", "1/3", "2/3", 0], ["Ge", "2d", "1/3", "2/3", 0.5], ["Ge", "2e", 0, 0, 0.3407]], "relaxed_in": "r²SCAN", "starting_structure": "a calculated one from the Materials Project"}, "values": {"filled_shells": {"Sc 3d": {"electrons_per_atom": 2.0, "centre_eV": -2.98, "lower_mark_eV": -8.0, "upper_mark_eV": -0.7}, "Co 3d": {"electrons_per_atom": 8.0, "centre_eV": -1.93, "lower_mark_eV": -4.1, "upper_mark_eV": -0.7}, "Ge 4s": {"electrons_per_atom": 1.4, "centre_eV": -9.39, "lower_mark_eV": -12.2, "upper_mark_eV": -4.6}, "Ge 4p": {"electrons_per_atom": 2.9, "centre_eV": -4.31, "lower_mark_eV": -8.7, "upper_mark_eV": -1.7}}, "states_at_the_fermi_level_per_eV_per_atom": 0.31, "mean_states_per_eV_per_atom_in_ranges_from_the_fermi_level": {"−1.5 to 0 eV": 1.18, "−0.3 to 0 eV": 0.35, "0 to 0.3 eV": 0.36, "0 to 1.5 eV": 0.55}, "shares_at_the_fermi_level_percent": {"Co 3d": 69, "Ge 4p": 18, "Sc 3d": 8, "Ge 4s": 2, "the rest": 3}, "states_at_the_fermi_level_per_eV_per_atom_of_its_element": {"Sc 3d": 0.34, "Co 3d": 0.47, "Ge 4s": 0.012, "Ge 4p": 0.12}}, "ground_state": {"method": "r²SCAN", "program": "our DFT code", "energy_above_hull_meV_per_atom": 31, "magnetic_order": "antiferromagnetic"}, "notes_on_the_results": {"notes": ["Within 1.5 eV of the Fermi level the density of states, per eV and atom and averaged over about 0.1 eV, is highest (2.57) at −0.85 eV. It stays above half of that from −1.18 to −0.63 eV. Within 1.5 eV of the Fermi level it is lowest (0.22) at +1.45 eV.", "The remaining notes are on the crystal's structure and ground state.", "The crystal's relaxation began in space group P6/mmm with 13 atoms in the primitive cell, and didn't keep that symmetry.", "DFT often gives a metal weak moments that the real one lacks, so this one's may not be real."]}, "run_times": {"this_property": ["Our DFT code, r²SCAN single point with density of states (26 atoms, 140 k-points, 936-point k-mesh for the density of states, spin-polarised): 6.2 min on 16 vCPUs (AMD EPYC)."]}}